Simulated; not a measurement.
{"formula": "TaNbMo", "space_group": "Fmm2", "property": "optical response and colour of a metal", "method": {"name": "r²SCAN", "program": "dft", "known_error": "In our tests on 21 metals, its reflectance near 633 nm missed the measured one by 4 percentage points in the median, but by 19 to 28 in copper, TiN and AuAl₂, and in an earlier test by 38 in VN."}, "notes": ["The spectrum is that of independent particles, without local fields or spin–orbit coupling. The free electrons' damping isn't calculated, but taken as 0.1 eV. The transitions between bands are smeared by 0.1 eV, and their lifetimes, which would smooth peaks and dips, are left out.", "A reflectance is a flat surface's at normal incidence, and the colour is that of its mirror reflection in daylight. They and ε are means over polarisations. The film is free-standing and has that mean ε, and the sunlight is AM1.5G. The sphere is far smaller than the wavelength, and a value for a range is a mean over photon energy.", "The lowest plasmon is taken as the first energy at which ε₁ rises through zero with an ε₂ under 2, or under 5 if that zero is sharp. The strongest peak of energy loss can lie far higher. Over 8 eV ε₁ often grazes zero, so the plasmon can be many eV wide, and another zero could have counted. Its energy hasn't been tested against measurement."], "caution": "The crystal's structure or ground state is in some doubt; see the notes after the results.", "structure": {"cell": {"a": 3.225, "b": 4.731, "c": 13.488}, "sites": [["Ta", "4a", 0, 0, 0], ["Nb", "4a", 0, 0, 0.3239], ["Mo", "4a", 0, 0, 0.6616]], "relaxed_in": "r²SCAN", "starting_structure": "a calculated one from the Materials Project"}, "values": {"unscreened_plasma_energy_of_free_electrons_eV": 7.64, "least_unscreened_plasma_energy_over_polarisations_eV": 7.08, "polarisation_of_plasmon_and_onset": "along a", "lowest_plasmon_eV": 23.01, "interband_onset_eV": null, "reflectance_percent": {"450 nm": 58, "550 nm": 58, "633 nm": 59, "650 nm": 60}, "permittivity_at_633_nm": {"ε1": -3.5, "ε2": 23}, "interband_ε2": {"0.5 eV": 69, "0.75 eV": 40, "1 eV": 29, "1.25 eV": 24, "1.5 eV": 22, "2 eV": 23, "3 eV": 18, "5 eV": 19}, "plasmonic_quality_−ε1/ε2_at_633_nm": 0.15, "colour_CIELAB": {"L*": 81, "a*": 1, "b*": 0, "C*": 1}, "sunlight_absorbed_by_an_opaque_piece_percent": 32, "daylight_through_a_10_nm_film_percent": 18, "width_of_hyperbolic_range_eV": 0.0, "absorption_of_a_small_sphere_in_water_um2_per_um3": {"400 to 700 nm": 12, "700 to 1350 nm": 4.1}, "mean_interband_ε2_from_800_to_2500_nm": 34}, "ground_state": {"method": "r²SCAN", "program": "dft", "energy_above_hull_meV_per_atom": 67, "magnetic_order": "none"}, "notes_on_the_results": {"notes": ["The free electrons' plasma energy is 7.64 eV (8.4 along a, 7.4 along b and 7.1 along c). The plasmon is given for light polarised along a, where the crystal conducts best. That polarisation's ε₁ first rises through zero at 14.11 eV, but with an ε₂ of 2.0 that is too damped to count as a plasmon. With such a loss a zero counts only if its width is under a fifth of its energy, and this one's width is 4.13 eV. The lowest zero that is sharp, or has little loss, is the plasmon at 23.01 eV.", "For light polarised along a, the ε₂ of the transitions between bands is already over 1 at 0.3 eV, the lowest energy that is looked at, so no onset is given. A clear window, in which it stays under 1 just above the plasmon, is looked for only where the plasmon lies under 5 eV.", "At 633 nm, depending on the polarisation, it reflects 60% along a, 58% along b and 60% along c, a contrast of 2 points.", "The absorption of a small sphere of it in water has no strong, clear peak between 0.5 and 5 eV, but rises to 28 μm² per μm³ by 5 eV. The sphere's plasmon needs ε₁ near −3.5 and a small ε₂.", "From 3.20 eV to 4.63 eV, ε₁ is negative for one polarisation and positive for another, and that is the widest of several such stretches. But to count as hyperbolic it has to be larger in size than ε₂ in both, and no such range is 0.05 eV wide. Within that stretch it comes nearest at 3.72 eV, where ε is −1.8 + 17i along a, 1.7 + 16i along b and 0.49 + 17i along c.", "The remaining notes are on the crystal's structure and ground state.", "Another structure of this formula, one from Alexandria in space group I4mm, lies 61 meV per atom below the crystal."]}, "run_times": {"this_property": ["r²SCAN single point with independent-particle optics (3 atoms, 1,280 k-points, 640-point k-mesh for the optics, 52 bands, k·p interpolation between the k-points): 60 s on 4 vCPUs (AMD EPYC)."]}}